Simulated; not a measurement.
{"formula": "CoPdO2", "space_group": "R-3m", "property": "relaxed structure and ground state", "method": {"name": "rVV10", "program": "VASP 6.6.1", "in_general": "The crystal is relaxed with density functional theory in VASP, a plane-wave PAW code, using rVV10, a nonlocal van der Waals functional, with spin. DFT starts from a learned potential's guess (PET-MAD or PET-OMat) where that lies near the starting structure, and from the starting structure too where the guess goes far. A few collinear magnetic orders are tried wherever a moment survives, and the relaxation keeps the starting symmetry unless such an order lowers it. All this is at 0 K, for perfectly ordered crystals, without zero-point energy, spin–orbit coupling or a Hubbard U. VASP gives the energies, forces and stresses, and our own optimiser moves the atoms and the cell, with the stress corrected for the finite cutoff."}, "values": {"volume_Å3_per_atom": 10.78, "density_g_per_cm3": 7.6, "formation_energy_eV_per_atom": -1.03, "band_gap_eV": 0.0, "magnetic_order": "none"}, "structure": {"cell": {"a": 2.881, "c": 17.992}, "sites": [["Co", "3a", 0, 0, 0], ["Pd", "3b", 0, 0, 0.5], ["O", "6c", 0, 0, 0.3872]], "relaxed_in": "rVV10", "starting_structure": "a calculated one from the Materials Project", "before_relaxation": {"space_group": "R-3m", "cell": {"a": 2.863, "c": 17.873}, "sites": [["Co", "3a", 0, 0, 0], ["Pd", "3b", 0, 0, 0.5], ["O", "6c", 0, 0, 0.3875]]}}, "notes_on_the_results": {"notes": ["Relaxed CoPdO₂: space group R-3m, 4 atoms in the primitive cell, 10.78 Å³ per atom, 7.60 g/cm³", "Neighbours: Co has 6 O at 1.93 Å [CoO₆ octahedron, angles 83 to 97°]. Pd has 2 O at 2.03 Å (180° apart) and 6 Pd at 2.88 Å. O has 3 Co at 1.93 Å and 1 Pd at 2.03 Å. The shortest Co–Co distance is 2.88 Å and Co–Pd 3.43 Å.", "Formation energy: −1.030 eV per atom, from ferromagnetic hcp Co (space group P6_3/mmc), fcc Pd (space group Fm-3m, ferromagnetic in rVV10, unlike the real metal) and O₂ molecules.", "Magnetism: no moments. No lower state came from starting with parallel or opposed spins.", "Band gap (rVV10): none, so it is a metal. The density of states at the Fermi level, averaged over about 0.1 eV, is 0.18 per eV per atom."]}, "run_times": {"this_calculation": ["VASP, rVV10 single point, 22 runs (light settings): from 22 s (4 atoms, 100 k-points, spin-polarised) to 2.8 min (8 atoms, 196 k-points, spin-polarised) on 16 vCPUs, summing to 26 min.", "The learned potential PET-OMat, finite-difference Hessian to precondition DFT's relaxation, 2 runs (4 atoms): 11 to 12 s each on 4 vCPUs (AMD EPYC).", "VASP, rVV10 relaxation, 2 runs (4 atoms, 3 steps): 84 s (512 k-points) and 4.2 min (2,700 k-points) on 16 vCPUs.", "VASP, rVV10 single point with band energies (4 atoms, 1,323 k-points, bands at 267 k-points): 68 s on 16 vCPUs (AMD EPYC).", "Together these used 8.8 vCPU-hours."]}}